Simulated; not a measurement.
{"material": "Ni₃In₇ with Ag on 2 of 6 Ni sites and Al on 7 of 14 In sites", "family": "alloyed compounds of solder joints and wire bonds", "design": {"compound": "Ni3In7", "pad_additive": "Ag", "pad_percent": 30, "solder_additive": "Al", "solder_percent": 50}, "formula": "Ni4Ag2In7Al7", "started_from": "a structure of the plain compound from a list of calculated crystals, copied from a like compound's, which a learned potential may have relaxed", "space_group_of_that_start": "Im-3m", "method": "r²SCAN, at 0 K, with the cell and atoms relaxed and without spin–orbit coupling", "check_against_measurements": {"summary": "For plain compounds the change of volume passed its check against diffraction, where differences between two missed by 1.6 percentage points (root mean square, 106 crystals), or 2.1 for those of Fe and Co (19). So did an additive's effect on it in alloys without Fe or Co, missing by 0.8 in 10 series. The heat was compared with calorimetry on 52 crystals, and on 11 additions, whose effects it missed by 3.7 kJ for each mole of atoms, against a bar of 2.5, and the energy above rivals is unchecked.", "properties": {"change of volume": {"bar": "missed, with an error in an additive's effect of 1.01 percentage points in alloys with Fe or Co, the only ones that missed, against a bar of 1 and 1.7 for predicting no change", "least_change_taken_as_resolved": "2.2 percentage points"}, "heat of reaction": {"bar": "missed, with an error in a change of 11 kJ for each mole of atoms, against a bar of 8 and 27 for predicting no change", "least_change_taken_as_resolved": "11.1 kJ/mol of atoms"}}}, "warnings": "The compound is in the lowest of the ordered structures that were tried, which isn't always the one that is known, and it may form only when hot or under pressure. Most measured compounds of Cu, Ni, Fe and Co give out more heat than is calculated, so a positive heat needn't mean that one doesn't form. The rivals are the elements and a list of binary compounds, calculated in the same way, with no solid solutions or ternary compounds. Phonons aren't tested.", "volume_change_on_forming_from_the_solid_elements_percent": -2.87, "heat_of_formation_kJ_per_mole_of_atoms": -15.71, "energy_above_its_rivals_kJ_per_mole_of_atoms": 16.65, "rivals_lowest_mixture_by_shares_of_the_atoms": {"In": 0.15, "AgIn2": 0.3, "Ni2Al3": 0.417, "NiAl3": 0.133}, "largest_move_of_an_atom_on_relaxing_angstrom": 0.56, "largest_strain_of_the_cells_shape_percent": 1.3, "passes_the_test_of_stability": false, "test_of_stability": "On relaxing, no atom moves by over 0.6 Å and the cell's shape strains by at most 12%. The crystal also lies at most 5 kJ for each mole of atoms above its rivals, or, if the compound without additives already lies above its own rivals, at most 5 kJ more than that.", "volume_cubic_angstrom_per_atom": 18.063, "density_g_per_cm3": 6.633, "structure_before_relaxing": {"cell_angstrom": [[7.7705, 0.0, 0.0], [-2.5902, 7.3261, 0.0], [-2.5902, -3.663, 6.3446]], "symbols": ["Al", "Al", "In", "Al", "Al", "Al", "Al", "Al", "In", "In", "In", "In", "In", "In", "Ag", "Ni", "Ni", "Ni", "Ni", "Ag"], "fractional_positions": [[0.75, 0.5, 0.25], [-0.0, 0.32338, 0.0], [-0.0, 0.67662, 0.0], [0.75, 0.25, 0.5], [0.5, 0.75, 0.25], [0.0, 0.0, 0.67662], [0.32338, 0.0, 0.0], [0.32338, 0.32338, 0.32338], [0.5, 0.25, 0.75], [0.0, 0.0, 0.32338], [0.67662, 0.0, 0.0], [0.25, 0.75, 0.5], [0.67662, 0.67662, 0.67662], [0.25, 0.5, 0.75], [0.65289, 0.0, 0.65289], [0.0, 0.65289, 0.65289], [0.34711, 0.0, 0.34711], [0.65289, 0.65289, 0.0], [0.34711, 0.34711, 0.0], [0.0, 0.34711, 0.34711]]}, "structure_after_relaxing": {"cell_angstrom": [[7.8113, -0.0783, -0.0241], [-2.6774, 7.3116, -0.0144], [-2.5865, -3.6361, 6.3681]], "symbols": ["Al", "Al", "In", "Al", "Al", "Al", "Al", "Al", "In", "In", "In", "In", "In", "In", "Ag", "Ni", "Ni", "Ni", "Ni", "Ag"], "fractional_positions": [[0.73129, 0.55685, 0.29516], [0.03474, 0.31322, 0.00535], [-0.00075, 0.65327, -0.00197], [0.71151, 0.27501, 0.45775], [0.47385, 0.7425, 0.21616], [0.03369, -0.00038, 0.70188], [0.31891, -0.003, 0.00266], [0.33363, 0.30385, 0.30546], [0.50921, 0.25956, 0.76474], [0.00678, -0.00968, 0.33187], [0.65696, -0.01935, -0.00751], [0.2478, 0.77338, 0.5016], [0.66842, 0.65985, 0.67733], [0.22361, 0.47992, 0.76005], [0.68545, 0.01625, 0.63289], [-0.00304, 0.65289, 0.6437], [0.36747, 0.00674, 0.33824], [0.64399, 0.64479, 0.01942], [0.35425, 0.34185, 0.01606], [0.00222, 0.35248, 0.33916]]}, "additives_sites": "One ordered arrangement, the lowest that the learned potential PET-MAD found on relaxing candidates. It also gave the starting volume.", "run_times": ["search of arrangements with the learned potential PET-MAD (20 atoms): 107 s on 16 vCPUs (AMD EPYC).", "r²SCAN relaxation of the cell, 2 runs (20 atoms): 860 to 1,779 s each on 16 vCPUs (AMD EPYC).", "r²SCAN bands in the DFT code (20 atoms): 256 s on 16 vCPUs (Intel Xeon)."]}